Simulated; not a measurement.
{"formula": "Sc2MnC2", "space_group": "C2/m", "property": "magnetic ground state among collinear orders", "method": {"name": "r²SCAN", "program": "dft", "known_error": "On metals of V to Ni other than oxides and halides in our tests, it told rightly whether a magnet has a net moment or is an antiferromagnet in 82 of 96, made strong magnets' net moments 14% too large on average, and gave moments to 13 of 22 that have no magnetic order. Its competing phases and elements may have used any of our builds. Put on one zero, their energies agreed within 0.13 meV per atom in nine of ten, but about one magnetic run in fifty ended in another state."}, "notes": ["The moments are spins alone, and a site's is that within a sphere whose radius is about 0.4 of its atom's shortest bond.", "A label such as Sc1 counts that element's sites, in the structure's order.", "Plain r²SCAN's moments in the antiferromagnetic metals that we tested were about right where the measured ones are large, but 1 to 2 μB too high where those are about 2 μB or less. Plain r²SCAN also gives moments, small or large, to many metals that have no magnetic order."], "caution": "Some of these results are doubtful; see the notes after them.", "values": {"magnetic_order": "antiferromagnetic", "kind_of_order_is_decided_in_this_method": true, "net_moment_μB_per_formula_unit": 0.0, "site_moments_μB": {"Sc1": [0.08, -0.08], "Sc2": [0.04, -0.04], "Mn": [2.35, -2.35], "C1": [0.09, -0.09], "C2": [0.16, -0.16]}, "list_of_orders": [{"order": "the ground state's order (spins opposed in none of the Mn–Mn pairs at 2.52 Å, all at 4.07 Å and all at 4.88 Å)", "energy_meV_per_magnetic_atom": -115}, {"order": "spins opposed in none of the Mn–Mn pairs at 2.52 Å, none at 4.07 Å and all at 4.88 Å", "energy_meV_per_magnetic_atom": -79}, {"order": "spins opposed in all of the Mn–Mn pairs at 2.52 Å, all at 4.07 Å and all at 4.88 Å", "energy_meV_per_magnetic_atom": -67}, {"order": "spins opposed in none of the Mn–Mn pairs at 2.52 Å, all at 4.07 Å and none at 4.88 Å", "energy_meV_per_magnetic_atom": -52}, {"order": "parallel spins", "energy_meV_per_magnetic_atom": 0}]}, "structure": {"cell": {"a": 10.308, "b": 4.675, "c": 6.358, "beta": 117.08}, "sites": [["Sc", "4i", 0.0247, 0, 0.256], ["Sc", "4i", 0.3257, 0, 0.9017], ["Mn", "4i", 0.3631, 0, 0.3779], ["C", "4i", 0.1792, 0, 0.102], ["C", "4i", 0.4866, 0, 0.7207]], "relaxed_in": "r²SCAN", "starting_structure": "a calculated one from the Alexandria database"}, "ground_state": {"method": "r²SCAN", "program": "dft", "energy_above_hull_meV_per_atom": 24}, "notes_on_the_results": {"notes": ["By their coarse meshes of k-points, the list's energies can be several meV off.", "Spins are parallel out to 2.53 Å, and opposed in all of the Mn–Mn pairs at 4.07 Å and in none at 4.68 Å. The spins form alternating (1 0 −1) layers, 3.1 Å apart.", "This is the lowest state found from 18 collinear starts. The list's distances and energies, per Mn, are from rougher runs with fewer k-points, on the structure relaxed from parallel spins. With the two compared states relaxed and with the full k-points, this state lies 119 meV per Mn below parallel spins. The list leaves out further states, from −41 up."]}}